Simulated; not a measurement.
{"formula": "K4Rh3IrO8", "space_group": "R-3m", "property": "Bader charges", "method": {"name": "r²SCAN, with Bader's analysis of the density", "program": "our DFT code", "known_error": "In our tests on over 100 crystals, our DFT code's and VASP's mean charges of an element differed by 0.01 e in the median, and by about 0.3 e at most, in perchlorates, where our DFT code's match a calculation with all the electrons."}, "notes": ["A Bader charge is not an oxidation state: in a salt it's usually smaller, and in an alloy it also counts how the atoms share the space.", "Our own script averages the atoms' charges, and gives any maximum of the density on a bond between two like atoms of a non-metal or metalloid to those atoms.", "The values leave out spin–orbit coupling.", "The remaining notes are on the crystal's structure and ground state.", "In our tests on compounds of Rh, Ir, Pd, Pt or Au with oxygen or a halogen, the gap in r²SCAN was typically 30 to 50% narrower than HSE06's, which may itself be too wide.", "With spin–orbit coupling a gap in r²SCAN is usually too narrow, so it needn't be nearer the real one than the gap without."], "values": {"mean_charges_e": {"K": 0.82, "Rh": 1.26, "Ir": 1.34, "O": -1.05}, "mean_basin_volumes_Å3": {"K": 15.9, "Rh": 12.9, "Ir": 14.4, "O": 10.7}}, "structure": {"cell": {"a": 6.431, "c": 16.952}, "sites": [["K", "3a", 0, 0, 0], ["K", "9e", 0.5, 0, 0], ["Rh", "9d", 0.5, 0, 0.5], ["Ir", "3b", 0, 0, 0.5], ["O", "6c", 0, 0, 0.2235], ["O", "18h", 0.1672, 0.8328, 0.5558]], "relaxed_in": "r²SCAN", "starting_structure": "a calculated one from the Alexandria database"}, "ground_state": {"method": "r²SCAN", "program": "our DFT code", "energy_above_hull_meV_per_atom": 13, "magnetic_order": "none"}, "run_times": {"this_property": ["Our DFT code, r²SCAN single point with Bader charges (16 atoms, 6×6×6 k-mesh): 39 s on 4 vCPUs (Intel Xeon)."]}}